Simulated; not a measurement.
{"formula": "Sr2Ge2Se5", "space_group": "P2_1/c", "property": "refractive index and optical absorption", "method": {"name": "r²SCAN+rVV10 by independent particles, moved to HSE06's gap, without excitons, local fields, phonons or spin–orbit coupling", "program": "dft", "known_error": "In our tests on 54 crystals with direct gaps over 1.2 eV, it missed the refractive index measured below the gap by 3% on average, while Abbe numbers were about a quarter too high, and absorption near the edge was often only half the measured."}, "notes": ["The onsets share the error of HSE06's gap. In our tests on 150 semiconductors to which it gave 1 to 4 eV, HSE06 missed the measured gap by 0.3 eV on average, and was up to about 1 eV too narrow in ionic ones.", "Coordinates of k are in the reciprocal axes of the conventional cell.", "The remaining notes are on the crystal's structure and ground state.", "The gap in r²SCAN+rVV10 is typically 20 to 30% too narrow, by our tests."], "structure": {"cell": {"a": 8.451, "b": 12.29, "c": 12.094, "beta": 130.58}, "sites": [["Sr", "4e", 0.0142, 0.1625, 0.4685], ["Sr", "4e", 0.4597, 0.6971, 0.5211], ["Ge", "4e", 0.1589, 0.0507, 0.1638], ["Ge", "4e", 0.4861, 0.0195, 0.6879], ["Se", "4e", 0.0656, 0.2056, 0.2214], ["Se", "4e", 0.0996, 0.0887, 0.9406], ["Se", "4e", 0.253, 0.5575, 0.9575], ["Se", "4e", 0.3224, 0.5079, 0.286], ["Se", "4e", 0.4776, 0.7125, 0.7928]], "relaxed_in": "r²SCAN+rVV10", "starting_structure": "a calculated one from the Materials Project"}, "values": {"refractive_index_at_long_wavelengths": 2.63, "electronic_permittivity": 6.91, "refractive_index_at_589_nm": 2.92, "refractive_index_at_589_nm_by_polarisation": {"at 6° from c": 2.88, "along b": 2.9, "nearly perpendicular to the bc plane": 2.98}, "birefringence_at_long_wavelengths": 0.034, "birefringence_at_589_nm": 0.096, "abbe_number": null, "onset_of_direct_absorption_at_1_per_μm_eV": 2.39, "onset_above_band_gap_eV": 0.24, "onset_of_direct_absorption_at_10_per_μm_eV": 2.78, "direct_absorption_at_589_nm_per_μm": 0, "efficiency_of_an_ideal_solar_cell_0.5_μm_thick_by_direct_absorption_percent": 13.8}, "ground_state": {"method": "r²SCAN+rVV10", "program": "dft", "energy_above_hull_meV_per_atom": 0, "magnetic_order": "none"}, "notes_on_the_results": {"notes": ["Every transition is moved up by 0.52 eV, which makes the least direct gap 2.15 eV, as in HSE06. That is also its band gap.", "The transition across r²SCAN+rVV10's least direct gap, at the zone-boundary point k = (0.5, 0, 0), is forbidden or nearly so: its Kane energy 2|p|²/m is under 0.01 eV. The first transition at that point whose mean Kane energy is 1 eV or more lies 0.26 eV higher.", "Some polarisation reaches 1 per μm at 2.33 eV, and at 2.51 eV all of them do, a spread of 0.18 eV. The first polarisation lies at 51° from a and the last along c, 80° apart.", "Up to 9 eV, the mean ε₂, smoothed, has a peak of 9.4 at 6.2 eV.", "The mean index rises by 0.3698 from 656 to 486 nm, for an Abbe number of 5.2, which doesn't count, since the crystal absorbs at or near those wavelengths.", "Sunlight (AM1.5G) offers 11.5 mA/cm² above the band gap of 2.15 eV, of which a film 500 nm thick on a mirror, with no reflection at its front, absorbs 8.1. With only the radiative loss of a perfect absorber with that gap, a film's efficiency would be 13.8%."]}, "run_times": {"this_property": ["HSE06 single point with band energies (36 atoms, 8 k-points, bands at 5 k-points): 73 s on 32 vCPUs (AMD EPYC).", "r²SCAN+rVV10 single point with independent-particle optics, 2 runs (36 atoms, 24 k-points): 60 s (1 k-point for the optics, 104 empty bands) and 32 min (211 empty bands) on 16 vCPUs (AMD EPYC).", "Together these used 9.4 vCPU-hours."]}}